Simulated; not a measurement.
{"formula": "Sr3PuO6", "space_group": "R-3", "property": "relaxed structure and formation energy", "method": {"name": "r²SCAN+U (U = 1 eV on Pu)", "program": "dft", "known_error": "On 18 oxides and halides of Np and Pu in our tests, each left out of the fit of its elements' energies, it missed measured formation enthalpies by 0.04 eV per atom on average, but, partly against estimated enthalpies, it put some halides 0.05 to 0.27 too low."}, "notes": ["A learned potential took the relaxation's first steps, and DFT finished it. No distortion of lower symmetry was looked for, except any that an order of spins or orbitals brings, so the crystal may be unstable against one.", "The values with spin–orbit coupling rest on a further run, with no atom moved and the spins started along c. All the others leave it out.", "The hull is built from a list of measured and predicted phases of these elements, in the same method. Most of those were relaxed by a learned potential and then loosely by DFT, which in a few left the potential's cell as it was.", "The energies of the metals with a U, and of O₂, F₂ and Cl₂, each have a shift that is fitted to measured formation enthalpies.", "The density takes Pu's mass number as 244.", "A label such as Pu1 counts that element's sites, in the structure's order.", "The formation energy is relative to fcc Sr (ferromagnetic in r²SCAN, unlike the real metal; the moments lower that metal by about 8 meV per Sr atom), Pu's fitted energy and O₂'s fitted energy.", "The moments on plutonium are the spins alone, without the orbital moment, which opposes the spin and is usually as large or larger. The real moments on plutonium, and their order, may be quite different, or they may vanish.", "Plutonium has no stable isotope, so this crystal is radioactive.", "The formation energy isn't corrected for spin–orbit coupling.", "In our tests on NpO₂ and PuO₂, the gap in r²SCAN+U was 0.9 to 1.4 eV too narrow (against the measured gaps in McCleskey et al., J. Appl. Phys. 113, 013515, 2013).", "With spin–orbit coupling a gap in r²SCAN+U is usually too narrow, so it needn't be nearer the real one than the gap without.", "r²SCAN+U can choose the wrong magnetic order, or give one to a crystal that really has none."], "caution": "Some of these results are doubtful; see the notes after them.", "values": {"formation_energy_eV_per_atom": -3.084, "energy_above_hull_meV_per_atom": 0, "band_gap_eV": 1.44, "gap_is_direct": true, "least_direct_gap_eV": 1.44, "density_g_per_cm3": 5.79, "volume_Å3_per_atom": 17.3, "magnetic_order": "ferromagnetic", "kind_of_order_is_decided_in_this_method": false, "net_moment_μB_per_formula_unit": 2.0, "band_gap_with_spin_orbit_eV": 1.33, "dimensions_of_bonding": 3, "is_polar": false, "nearest_neighbours_Å": {"Pu–O": 2.07, "Sr–O": 2.46}, "neighbours": {"Sr": "6 O at 2.46 to 2.62 Å", "Pu1": "6 O at 2.07 Å [PuO₆ octahedron, angles 86 to 94°]", "Pu2": "6 O at 2.08 Å [PuO₆ octahedron, angles 85 to 95°]", "O1": "1 Pu at 2.07 Å and 3 Sr (1 at 2.47, 1 at 2.52 and 1 at 2.54 Å)", "O2": "1 Pu at 2.08 Å and 3 Sr (1 at 2.46, 1 at 2.51 and 1 at 2.62 Å)"}, "shortest_distances_of_other_pairs_Å": {"Sr–Pu": 3.55, "Sr–Sr": 3.68}, "lowest_mixture_of_other_formulas": [{"formula": "Sr2PuO5", "space_group": "P2_1/c", "share_of_atoms": 0.8, "formation_energy_eV_per_atom": -3.068, "structure_is_by_analogy": true}, {"formula": "SrO", "space_group": "Fm-3m", "share_of_atoms": 0.2, "formation_energy_eV_per_atom": -3.05, "structure_is_from": "the Materials Project"}], "energy_above_that_mixture_meV_per_atom": -20}, "measured": ["Measured on Sr3PuO6 (phase not stated): formation enthalpy -3042.1 kJ/mol, or -3.1529 eV/atom (single crystal, 298.15 K).", "Measured on Sr3PuO6 (phase not stated): formation enthalpy -3042.1 kJ/mol (single crystal, 298.15 K)."], "structure": {"cell": {"a": 10.053, "c": 11.86}, "sites": [["Sr", "18f", 0.0379, 0.2677, 0.2102], ["Pu", "3a", 0, 0, 0], ["Pu", "3b", 0, 0, 0.5], ["O", "18f", 0.0255, 0.1743, 0.8927], ["O", "18f", 0.0283, 0.1893, 0.4082]], "relaxed_in": "r²SCAN+U (U = 1 eV on Pu)", "before_relaxation": {"source": "a calculated one from the Alexandria database", "space_group": "R-3", "cell": {"a": 10.131, "c": 11.937}, "sites": [["Sr", "18f", 0.0382, 0.2675, 0.2098], ["Pu", "3a", 0, 0, 0], ["Pu", "3b", 0, 0, 0.5], ["O", "18f", 0.0258, 0.1748, 0.8937], ["O", "18f", 0.0295, 0.189, 0.4079]]}}, "notes_on_the_results": {"notes": ["Another state ties with parallel spins, which are shown by convention.", "The lowest orders that were compared lie within 1 meV per magnetic atom of each other, so in this method the crystal would order only below about 10 K, if at all, unless other pairs of spins couple more strongly.", "Through its 6 O, Sr shares edges with 4 Sr and 2 Pu, and corners with 4 Sr (Sr–O–Sr 114 to 119°) and 2 Pu. Through its 6 O, each Pu shares edges with 6 Sr, and corners with 6 Sr.", "Another structure of this formula, one built by analogy with a form of Sr₃UO₆, in space group P2_1/c, lies 3 meV per atom above the crystal, which counts as a tie, and its volume is about 8% smaller.", "The relaxed crystal is itself among the listed phases, one from Alexandria.", "The magnetic order is undecided, since the lowest states are too close to rank with confidence.", "The gap depends on the order: in r²SCAN+U and on the same k-points, another state, with opposed spins and no net moment, has a gap that is 0.09 eV wider.", "An order of the f orbitals shifts atoms by up to 0.01 Å, which is averaged out in the structure that is given.", "Occupations of the f shells' natural orbitals, out of 1 for each spin, with U = 1 eV on Pu: Pu1, majority 0.99, 0.98, 0.48, 0.47, 0.33, 0.20 × 2 and minority 0.26 × 3, 0.15 × 2, 0.08, 0.00; Pu2, majority 0.99, 0.98, 0.48 × 2, 0.33, 0.20, 0.17 and minority 0.27, 0.25 × 2, 0.15, 0.13, 0.09, 0.00. These 5f orbitals are found without spin–orbit coupling, which would mix them, so the real states are combinations of them.", "The electrons with a U may settle in several states, and this is the lowest that a search found in this cell. The orbitals with a U have less symmetry than the starting structure, and the atoms were free to follow.", "The band gap is direct, at the zone-boundary point k = (0.5, 0.5, 0). Both edges of the gap belong to the majority spin. The valence bands are as high at the zone-boundary point k = (0.5, 0, 0.5), to within 0.01 eV. Here k is in the reciprocal axes of the conventional cell."]}, "run_times": {"relaxation_and_ground_state": ["The learned potential PET-OMat, first guess at the structure, which DFT may not use (20 atoms): 15 s on 4 vCPUs (AMD EPYC).", "r²SCAN+U single point, 11 runs (20 atoms): from 20 s (16 k-points, light settings) to 5.3 min (32 k-points, spin-polarised) on 4 vCPUs (Intel Xeon), summing to 29 min.", "r²SCAN+U single point, 10 runs (spin-polarised): from 28 s (40 atoms, 8 k-points, light settings) to 16 min (40 atoms, 64 k-points) on 16 vCPUs (Intel Xeon), summing to 29 min.", "r²SCAN+U search for the lowest filling of the orbitals, 3 runs (20 atoms, spin-polarised, light settings): from 71 s (8 k-points) to 9.5 min (2×2×2 k-mesh) on 4 vCPUs (Intel Xeon), summing to 12 min.", "r²SCAN+U relaxation, 6 runs (20 atoms, spin-polarised): from 2.1 min (36 k-points, 6 steps) to 5.1 min (36 k-points, 11 steps) on 16 vCPUs (Intel Xeon), summing to 22 min.", "r²SCAN+U single point with band energies, 4 runs (20 atoms, spin-polarised): from 36 s (16 k-points, bands at 16 k-points) to 2.6 min (128 k-points, bands at 124 k-points) on 16 vCPUs, summing to 6.3 min.", "r²SCAN+U+SOC single point with band energies, 2 runs (20 atoms, 16 k-points): 4.2 min (bands at 16 k-points) and 30 min (with a search for the band edges over many further k-points) on 16 vCPUs (Intel Xeon).", "Together these used 27 vCPU-hours."]}}